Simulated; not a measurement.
{"material": "amorphous SiO₂/largely crystalline HfO₂ with an oxide layer of 50% Dy and 50% Sm", "family": "dipole layers between amorphous silica and largely crystalline hafnia", "design": {"dopant": "Dy", "codopant": "Sm", "share": 50}, "added_cations_1e14_per_cm2": {"Dy": 3.63, "Sm": 3.63}, "method": "Learned potentials made this structure. NEP89 quenched the two films, and PET-MAD relaxed them, and then, with every mass set to 25 u, melted the middle of the stack at 5000 K, held it at 3200 K for 4.5 ps, cooled it to 1400 K in 9 ps and then to 100 K, and relaxed it. r²SCAN in our DFT code at 500 eV (PAW, Γ point, dipole correction) then relaxed it for up to 12 steps, towards 0.12 eV/Å. Atoms tagged 0 stayed where the potentials put them, and those tagged 2 moved as one body. The undoped stacks' and crystalline oxides' values were calculated beforehand in our DFT code, with the same PAW files. A threshold shift is the vacuum step of a blank, which is the same stack with a layer of HfO₂, less this stack's. The learned potential is poor for open 4f shells, so it melted Y in place of Dy, and only the DFT relaxation tells the two apart. There Dy is trivalent, with its 4f electrons held in the core, so their levels are left out of the gap. The learned potential is poor for open 4f shells, so it melted Y in place of Sm, and only the DFT relaxation tells the two apart. There Sm is trivalent, with its 4f electrons held in the core, so their levels are left out of the gap.", "check_against_measurements": "This method missed its check: for six elements, differences between mean shifts were 0.32 V off, where 0.25 was allowed and predicting no change gives 0.44. That supports a large change's direction, and not its size. The other quantities are unchecked. Measured with Dy alone, in other stacks: about −0.25 V from a 1 nm cap, of which an unknown share reached the interface (Van Elshocht et al., Journal of Vacuum Science and Technology B 27, 209, 2009). No measured shift was compared for Sm.", "limits": "There is no silicon channel, gate metal or fixed charge, and the layer was put at the interface by hand. The potentials have no explicit long-range electrostatics. PET-MAD's energies favour large dipoles more than r²SCAN's do, so it probably exaggerates differences between layers. The slab's free faces can set its gap. The melt's height is fixed by an assumed volume for each oxide, which the added thickness mostly repeats.", "note": "This is one small glass. Its step scatters from glass to glass by 0.6 to 1.2 V, depending on the layer, so only the mean of many is a prediction. A state's shares are as our DFT code divides it among the atoms, and another division would give other shares.", "caution": "Some of these results are doubtful; see the notes after them.", "zero_of_the_shifts": "The blank only adds HfO₂ to HfO₂, which should shift nothing, yet its vacuum step lies 0.26 ± 0.05 V from that of the stack with no layer, for an unknown cause. So the zero of these shifts is unsure by about that much, and those from the blank were mostly more negative than the measured ones.", "threshold_shift_of_all_cells_V": {"mean": -0.524, "standard_error": 0.077, "cells": 128, "mean_from_the_stack_with_no_layer": -0.259}, "r2SCAN": {"vacuum_step_hafnia_less_silica_eV": 0.018, "slab_gap_eV": 4.173, "highest_filled_state_shares": {"Si": 0.0, "O": 0.94, "Hf": 0.05, "Sm": 0.0, "Dy": 0.0}, "lowest_empty_state_shares": {"Si": 0.03, "O": 0.56, "Hf": 0.26, "Sm": 0.1, "Dy": 0.06}, "threshold_shift_V": -0.414, "largest_force_left_eV_per_angstrom": 0.112, "dopants": {"Dy": {"effective_coordination_number": 6.14, "oxygen_bond_angstrom": 2.335, "share_of_its_oxygens_on_Si": 0.3, "share_of_its_oxygens_on_Hf": 0.8}, "Sm": {"effective_coordination_number": 5.41, "oxygen_bond_angstrom": 2.321, "share_of_its_oxygens_on_Si": 0.33, "share_of_its_oxygens_on_Hf": 0.78}}, "Si_O_Si_bridges": 42, "oxygens_on_one_Si": 12, "O_O_bonds": 0}, "structure_from_the_learned_potentials": {"cell_angstrom": [10.5, 10.5, 30.0], "elements": "Si O O Si Si Si Si O O Si Si O Si O O O O O O Si O O Si O O O O Si O Si O Si O O O O O O Si O O O Si O Si O Si Si O Si O Si Si O O Si O O O O O O O Si O Si O O O O O O O O O O Hf O O O O O O Hf Hf O Hf Hf Hf Hf O Hf O O Hf Hf Hf O O O O O O Hf Hf O O O O O O O Hf O O Hf O O O O O Hf O Hf O O O O O O O Hf O Hf O Hf Hf O O O Hf O Hf Hf Sm O O O O O O Dy Dy O O Sm Dy O O Dy O O Sm Sm", "tags": "11100111110010101000110110011010100010101011100001110010100110110111010111121121121111111211121121112122112111212211122121112212122112112111221111111111111111111111", "positions_angstrom": [[0.557, 0.9, 12.982], [4.78, 5.323, 10.207], [4.329, 6.074, 12.822], [3.596, 3.694, 6.532], [5.059, 10.08, 8.352], [7.359, 3.129, 12.392], [2.007, 7.324, 14.384], [9.867, 10.471, 12.249], [8.144, 0.027, 15.27], [1.928, 7.41, 11.23], [6.963, 6.134, 8.119], [6.933, 4.547, 8.41], [9.958, 9.476, 10.908], [4.485, 0.013, 5.141], [7.784, 1.754, 13.191], [4.47, 0.942, 7.655], [3.435, 2.005, 13.284], [0.477, 1.61, 7.799], [4.698, 9.013, 7.204], [1.615, 8.083, 6.99], [6.076, 7.351, 11.626], [10.131, 5.778, 9.252], [4.222, 6.594, 6.484], [10.42, 4.396, 11.43], [7.786, 3.292, 10.819], [10.227, 4.294, 7.141], [6.672, 10.283, 8.518], [4.704, 10.149, 11.241], [3.535, 0.761, 11.024], [5.058, 1.201, 6.138], [8.479, 4.038, 13.165], [3.952, 9.093, 5.74], [9.998, 10.45, 9.626], [4.401, 7.62, 5.204], [2.312, 8.982, 5.781], [0.42, 6.954, 6.918], [10.129, 5.88, 13.706], [8.428, 6.353, 7.416], [4.374, 3.815, 9.681], [5.656, 6.439, 7.227], [0.787, 8.502, 10.804], [4.059, 3.789, 8.079], [2.875, 2.031, 11.722], [3.305, 3.338, 10.855], [7.128, 3.202, 9.334], [4.502, 2.638, 5.688], [7.608, 0.792, 7.619], [0.862, 3.185, 7.616], [8.03, 2.126, 8.491], [7.592, 7.329, 10.932], [3.189, 3.471, 15.83], [0.686, 4.869, 10.084], [9.959, 5.845, 7.657], [2.048, 3.235, 6.516], [8.555, 8.643, 10.945], [10.395, 0.1, 8.052], [7.09, 7.053, 9.426], [1.39, 3.783, 9.042], [3.802, 5.15, 5.883], [3.491, 7.578, 10.818], [1.814, 7.361, 12.818], [8.996, 0.065, 7.19], [8.435, 6.152, 11.63], [4.649, 6.536, 11.298], [0.916, 9.347, 7.791], [9.411, 5.162, 12.471], [5.609, 2.762, 9.727], [4.628, 9.502, 9.763], [6.688, 1.162, 6.303], [1.759, 5.939, 10.587], [2.917, 7.122, 7.399], [6.167, 0.2, 11.622], [4.128, 6.164, 19.265], [2.6, 0.539, 15.854], [7.564, 0.007, 18.505], [6.874, 0.271, 24.859], [7.074, 10.373, 13.386], [1.608, 10.246, 13.387], [8.804, 6.048, 23.219], [1.693, 0.924, 20.726], [5.105, 8.704, 19.044], [10.068, 4.007, 22.477], [6.834, 1.979, 16.506], [6.074, 10.298, 20.064], [10.498, 5.663, 15.699], [2.016, 2.218, 18.129], [9.481, 0.431, 18.489], [5.854, 7.017, 19.994], [0.331, 2.335, 21.49], [5.402, 5.848, 23.728], [10.098, 1.837, 17.041], [5.669, 2.362, 21.928], [0.812, 4.298, 16.971], [3.715, 9.439, 23.687], [3.174, 1.112, 19.278], [10.49, 5.911, 21.787], [7.741, 7.626, 22.512], [4.195, 0.149, 20.888], [5.898, 3.566, 12.819], [5.595, 4.427, 17.85], [6.786, 4.849, 24.702], [3.194, 8.394, 14.874], [0.506, 7.549, 22.982], [5.634, 9.89, 23.668], [2.962, 7.91, 19.422], [9.224, 7.495, 21.112], [7.548, 2.714, 22.769], [6.284, 6.182, 21.852], [10.11, 9.281, 17.444], [3.663, 7.763, 21.343], [2.126, 2.511, 22.603], [6.766, 8.594, 20.964], [2.878, 0.583, 22.431], [6.2, 7.918, 23.839], [9.803, 2.058, 19.758], [10.236, 3.774, 18.686], [6.588, 1.938, 20.171], [6.52, 0.303, 22.051], [4.76, 4.135, 22.705], [9.761, 9.648, 19.995], [3.648, 6.579, 24.23], [2.938, 4.028, 21.609], [0.63, 7.834, 15.165], [3.433, 0.002, 14.052], [8.683, 9.305, 23.13], [10.027, 0.839, 22.574], [2.572, 9.785, 18.622], [9.039, 2.435, 24.808], [5.195, 5.742, 15.465], [1.975, 5.674, 22.196], [4.595, 1.325, 23.255], [9.662, 7.553, 19.073], [0.225, 1.793, 14.322], [8.316, 0.964, 23.689], [5.033, 0.962, 18.328], [10.319, 9.27, 21.927], [8.441, 4.09, 23.904], [9.99, 5.552, 19.647], [1.031, 7.656, 20.014], [4.075, 2.789, 20.484], [2.598, 7.707, 22.986], [1.593, 9.638, 22.735], [6.47, 2.753, 18.296], [1.635, 2.32, 16.228], [1.749, 9.131, 16.724], [2.463, 7.248, 17.53], [6.847, 7.971, 16.147], [5.461, 10.258, 14.643], [7.538, 8.47, 13.592], [7.519, 6.839, 18.919], [9.465, 6.78, 17.034], [7.266, 5.729, 16.975], [5.484, 7.593, 14.219], [8.812, 4.581, 15.75], [1.286, 3.791, 20.322], [4.267, 4.224, 14.011], [8.661, 2.371, 15.272], [2.184, 5.831, 15.007], [1.261, 1.851, 11.833], [6.241, 10.306, 16.729], [8.239, 3.758, 18.306], [4.27, 9.317, 12.574], [3.613, 5.35, 17.106], [8.868, 8.517, 15.434]]}, "structure_after_r2SCAN": {"cell_angstrom": [10.5, 10.5, 30.0], "elements": "Si O O Si Si Si Si O O Si Si O Si O O O O O O Si O O Si O O O O Si O Si O Si O O O O O O Si O O O Si O Si O Si Si O Si O Si Si O O Si O O O O O O O Si O Si O O O O O O O O O O Hf O O O O O O Hf Hf O Hf Hf Hf Hf O Hf O O Hf Hf Hf O O O O O O Hf Hf O O O O O O O Hf O O Hf O O O O O Hf O Hf O O O O O O O Hf O Hf O Hf Hf O O O Hf O Hf Hf Sm O O O O O O Dy Dy O O Sm Dy O O Dy O O Sm Sm", "tags": "11100111110010101000110110011010100010101011100001110010100110110111010111121121121111111211121121112122112111212211122121112212122112112111221111111111111111111111", "positions_angstrom": [[0.652, 0.841, 12.946], [4.828, 5.342, 10.192], [4.378, 6.148, 12.782], [3.596, 3.694, 6.532], [5.059, 10.08, 8.352], [7.452, 3.102, 12.353], [2.163, 7.237, 14.296], [9.948, 10.411, 12.245], [8.246, -0.028, 15.169], [1.965, 7.405, 11.168], [6.963, 6.134, 8.119], [6.933, 4.547, 8.41], [10.005, 9.469, 10.876], [4.485, 0.013, 5.141], [7.939, 1.744, 13.134], [4.47, 0.942, 7.655], [3.502, 1.897, 13.18], [0.477, 1.61, 7.799], [4.698, 9.013, 7.204], [1.615, 8.083, 6.99], [6.102, 7.398, 11.572], [10.129, 5.767, 9.252], [4.222, 6.594, 6.484], [10.476, 4.462, 11.474], [7.87, 3.297, 10.78], [10.227, 4.294, 7.141], [6.672, 10.283, 8.518], [4.752, 10.201, 11.183], [3.592, 0.799, 10.836], [5.058, 1.201, 6.138], [8.486, 4.095, 13.133], [3.952, 9.093, 5.74], [10.035, 10.483, 9.629], [4.401, 7.62, 5.204], [2.312, 8.982, 5.781], [0.42, 6.954, 6.918], [10.04, 6.029, 13.705], [8.428, 6.353, 7.416], [4.404, 3.837, 9.677], [5.656, 6.439, 7.227], [0.812, 8.482, 10.74], [4.059, 3.789, 8.079], [2.918, 1.998, 11.635], [3.332, 3.373, 10.864], [7.146, 3.208, 9.332], [4.502, 2.638, 5.688], [7.608, 0.792, 7.619], [0.862, 3.185, 7.616], [8.03, 2.126, 8.491], [7.612, 7.369, 10.889], [3.326, 3.348, 15.773], [0.7, 4.878, 10.082], [9.959, 5.845, 7.657], [2.048, 3.235, 6.516], [8.589, 8.668, 10.865], [10.395, 0.1, 8.052], [7.092, 7.087, 9.392], [1.39, 3.783, 9.042], [3.802, 5.15, 5.883], [3.516, 7.588, 10.746], [1.844, 7.341, 12.751], [8.996, 0.065, 7.19], [8.448, 6.179, 11.562], [4.684, 6.582, 11.254], [0.916, 9.347, 7.791], [9.409, 5.234, 12.461], [5.632, 2.776, 9.731], [4.688, 9.46, 9.754], [6.688, 1.162, 6.303], [1.809, 5.941, 10.51], [2.917, 7.122, 7.399], [6.197, 0.274, 11.595], [4.32, 6.071, 19.28], [2.768, 0.496, 15.812], [7.736, -0.05, 18.45], [7.099, 0.181, 24.8], [7.138, 10.382, 13.34], [1.697, 10.193, 13.372], [9.029, 5.957, 23.159], [1.911, 0.839, 20.676], [5.324, 8.616, 18.967], [10.293, 3.917, 22.418], [6.994, 1.899, 16.457], [6.276, 10.204, 20.021], [10.65, 5.579, 15.646], [2.164, 2.143, 18.088], [9.644, 0.352, 18.464], [6.067, 6.93, 19.946], [0.549, 2.243, 21.45], [5.626, 5.757, 23.669], [10.263, 1.716, 16.972], [5.895, 2.28, 21.88], [0.995, 4.229, 16.917], [3.939, 9.349, 23.627], [3.38, 1.067, 19.23], [10.707, 5.826, 21.744], [7.965, 7.535, 22.453], [4.421, 0.091, 20.826], [5.96, 3.454, 12.73], [5.844, 4.366, 17.84], [7.011, 4.759, 24.643], [3.356, 8.296, 14.778], [0.731, 7.458, 22.923], [5.859, 9.8, 23.609], [3.171, 7.844, 19.392], [9.438, 7.399, 21.052], [7.773, 2.624, 22.71], [6.506, 6.084, 21.781], [10.205, 9.179, 17.414], [3.9, 7.707, 21.294], [2.351, 2.42, 22.544], [6.966, 8.499, 20.911], [3.103, 0.492, 22.372], [6.424, 7.828, 23.779], [10.023, 1.974, 19.712], [10.47, 3.692, 18.654], [6.808, 1.859, 20.122], [6.744, 0.213, 21.992], [4.985, 4.044, 22.646], [9.916, 9.577, 19.954], [3.872, 6.489, 24.171], [3.165, 3.946, 21.56], [0.83, 7.715, 15.145], [3.54, -0.035, 14.013], [8.908, 9.215, 23.071], [10.252, 0.749, 22.514], [2.808, 9.724, 18.618], [9.264, 2.344, 24.749], [5.348, 5.669, 15.41], [2.2, 5.583, 22.137], [4.819, 1.235, 23.196], [9.834, 7.472, 19.015], [0.346, 1.753, 14.271], [8.541, 0.873, 23.63], [5.228, 0.896, 18.274], [10.55, 9.18, 21.868], [8.665, 4.0, 23.844], [10.235, 5.484, 19.577], [1.231, 7.636, 19.969], [4.28, 2.71, 20.408], [2.822, 7.616, 22.927], [1.818, 9.547, 22.675], [6.697, 2.671, 18.261], [1.761, 2.241, 16.189], [1.875, 9.084, 16.708], [2.668, 7.17, 17.505], [7.012, 7.868, 16.06], [5.553, 10.174, 14.614], [7.571, 8.472, 13.444], [7.736, 6.759, 18.851], [9.653, 6.668, 16.978], [7.464, 5.642, 16.908], [5.591, 7.559, 14.218], [8.997, 4.474, 15.692], [1.502, 3.708, 20.269], [4.267, 4.194, 13.899], [8.806, 2.288, 15.254], [2.31, 5.707, 14.837], [1.311, 1.792, 11.77], [6.408, 10.218, 16.692], [8.469, 3.663, 18.252], [4.293, 9.355, 12.481], [3.786, 5.215, 17.119], [9.034, 8.404, 15.227]]}, "notes_on_the_results": {"known_limit": "Where our DFT code holds a lanthanide's 4f shell in the core, it uses pslibrary's PAW files with an added f projector. That projector was set by agreement with VASP, so a repeat in VASP isn't wholly independent. "}, "run_times": ["melt and quench of 2 cells with the learned potential PET-MAD, 64 runs (164 atoms): 3,714 to 6,602 s each on 4 vCPUs (AMD EPYC).", "r²SCAN relaxation in our DFT code, 128 runs (164 atoms): 125 to 1,239 s each on 16 vCPUs (AMD EPYC, Intel Xeon).", "HSE06 single point in our DFT code, 4 runs (164 atoms): 522 to 854 s each on 16 vCPUs (AMD EPYC, Intel Xeon)."]}